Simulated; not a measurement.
{"formula": "NiNb2O6", "space_group": "Pbcn", "property": "relaxed structure and ground state", "method": {"name": "optB86b-vdW", "program": "VASP 6.6.1", "in_general": "The crystal is relaxed with density functional theory in VASP, a plane-wave PAW code, using optB86b-vdW, a nonlocal van der Waals functional, with spin. DFT starts from a learned potential's guess (PET-MAD or PET-OMat) where that lies near the starting structure, and from the starting structure too where the guess goes far. A few collinear magnetic orders are tried wherever a moment survives, and the relaxation keeps the starting symmetry unless such an order lowers it. All this is at 0 K, for perfectly ordered crystals, without zero-point energy, spin–orbit coupling or a Hubbard U. VASP gives the energies, forces and stresses, and our own optimiser moves the atoms and the cell, with the stress corrected for the finite cutoff.", "caveats": ["This functional's exchange is a GGA's, which makes a magnetic insulator's gap far too narrow, or closes it. In our test rev-vdW-DF2 gave NiCl₂ 1.0 eV, where HSE06 gave 4.2."]}, "notes": ["This functional's exchange is a GGA's, which makes a magnetic insulator's gap far too narrow, or closes it. In our test rev-vdW-DF2 gave NiCl₂ 1.0 eV, where HSE06 gave 4.2."], "caution": "Some of these results are doubtful; see the notes after them.", "values": {"volume_Å3_per_atom": 11.1, "density_g_per_cm3": 5.66, "formation_energy_eV_per_atom": -2.392, "band_gap_eV": 1.25, "least_direct_gap_eV": 1.3, "magnetic_order": "antiferromagnetic", "net_spin_moment_μB_per_formula_unit": 0.0, "largest_atomic_spin_moment_μB": 1.51}, "structure": {"cell": {"a": 13.991, "b": 5.685, "c": 5.024}, "sites": [["Ni", "4c", 0, 0.1509, 0.25], ["Nb", "8d", 0.1582, 0.3186, 0.7423], ["O", "8d", 0.0777, 0.1146, 0.9135], ["O", "8d", 0.0926, 0.3911, 0.4164], ["O", "8d", 0.244, 0.3788, 0.0725]], "relaxed_in": "optB86b-vdW", "starting_structure": "a measured one from the Crystallography Open Database", "before_relaxation": {"space_group": "Pbcn", "cell": {"a": 14.032, "b": 5.687, "c": 5.033}, "sites": [["Ni", "4c", 0, 0.1554, 0.25], ["Nb", "8d", 0.1591, 0.319, 0.745], ["O", "8d", 0.079, 0.117, 0.912], ["O", "8d", 0.094, 0.391, 0.425], ["O", "8d", 0.243, 0.378, 0.078]]}}, "measured": ["Measured at an unlisted temperature: a = 14.032 Å, b = 5.687 Å and c = 5.033 Å (Wichmann and Müller-Buschbaum, Zeitschrift für anorganische und allgemeine Chemie, 1983; COD 2002316). The relaxed volume is 0.5% smaller. In the measured cell, the relaxed fractional coordinates put every atom within 0.05 Å of its measured place."], "notes_on_the_results": {"notes": ["Relaxed NiNb₂O₆: space group Pbcn, 36 atoms in the primitive cell, 11.10 Å³ per atom, 5.66 g/cm³", "Neighbours: Ni has 6 O (2 at 2.02, 2 at 2.03 and 2 at 2.06 Å) [NiO₆ octahedron, angles 83 to 97°]. Nb has 6 O at 1.83 to 2.26 Å [NbO₆ octahedron, uneven bonds, angles 77 to 106°]. O1 has 1 Nb at 1.83 Å and 2 Ni at 2.02 and 2.03 Å. O2 has 2 Nb at 1.92 and 2.08 Å and 1 Ni at 2.06 Å. O3 has 3 Nb (1 at 1.96, 1 at 2.08 and 1 at 2.26 Å). The shortest Ni–Ni distance is 3.04 Å, Nb–Nb 3.25 Å and Ni–Nb 3.45 Å.", "Formation energy: −2.392 eV per atom, from ferromagnetic fcc Ni (space group Fm-3m), bcc Nb (space group Im-3m) and O₂ molecules.", "Magnetism: undecided, since the lowest states are too close to rank with confidence. One has a net moment of 2.0 μB per formula unit, and the results here are for another, which is antiferromagnetic, with no net moment. Spins are parallel out to 5.69 Å, and opposed in all of the Ni–Ni pairs at 7.52 Å and in all at 7.55 Å. The spins form alternating (100) layers, 7.0 Å apart. The moments within atomic spheres, whose radii are about 0.4 of each atom's shortest bond and so grow with it, are Ni ±1.51, O1 ±0.09, O2 ±0.04 μB.", "No state is clearly lower than this one, of those found from 12 collinear starts. On the structure relaxed from parallel spins, rougher runs with fewer k-points give the states these energies in meV per Ni, by the share of Ni–Ni pairs that are opposed: none at 3.04 Å, all at 4.70 Å, none at 5.02 Å and half at 7.52 Å, −2.2; none at 3.04 Å, none at 4.70 Å, none at 5.02 Å and half at 7.52 Å, −0.6; parallel, 0; this order (none at 3.04 Å, none at 4.70 Å, none at 5.02 Å and all at 7.52 Å), +0.5; all at 3.04 Å, all at 4.70 Å, none at 5.02 Å and half at 7.52 Å, +3.5. With the full k-points, and relaxed only where that promised a gain, this state lies 0.2 meV per Ni below parallel spins. Relaxing this order promised next to no gain, so its structure is the one to which the parallel start relaxed. The gap depends on the order: in optB86b-vdW and on the same k-points, the other state, with a net moment of 2.0 μB per formula unit, has a gap that is 0.06 eV narrower. The list leaves out further states, from +1.8 up.", "Band gap (optB86b-vdW): 1.25 eV, indirect, from a point near k = (0.12, 0, 0.29) to Γ. The least direct gap is 1.30 eV, at a point near k = (0.2, 0, 0.25). Here k is in the reciprocal axes of the conventional cell."]}, "run_times": {"this_calculation": ["The learned potential PET-OMat, first guess at the structure, which DFT may not use (36 atoms): 10 s on 4 vCPUs (AMD EPYC).", "VASP, optB86b-vdW single point, 21 runs: from 2.2 min (36 atoms, 12 k-points, light settings) to 66 min (72 atoms, 36 k-points, spin-polarised) on 32 vCPUs, summing to 4.5 h.", "The learned potential PET-OMat, finite-difference Hessian to precondition DFT's relaxation (36 atoms): 10 s on 4 vCPUs (AMD EPYC).", "VASP, optB86b-vdW relaxation (36 atoms, 12 k-points, spin-polarised, 4 steps): 13 min on 32 vCPUs (AMD EPYC).", "VASP, optB86b-vdW single point with band energies (36 atoms, 72 k-points, bands at 108 k-points, spin-polarised): 66 min on 32 vCPUs (AMD EPYC).", "Together these used 185 vCPU-hours."]}}